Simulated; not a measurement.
{"formula": "BaAcAsTe", "space_group": "R3m", "property": "band gap", "method": {"name": "HSE06, without phonons or spin–orbit coupling, but for the values that name the coupling", "program": "dft", "known_error": "In our tests on 150 semiconductors to which it gave 1 to 4 eV, HSE06 missed the measured gap by 0.3 eV on average, and was up to about 1 eV too narrow in ionic ones."}, "notes": ["The change that spin–orbit coupling makes to the gap is from HSE06 made self-consistent with it.", "In our tests on 16 gaps under 4 eV, HSE06 with the coupling was 0.2 eV narrower than measured on average, and it can be 1 eV narrower in an ionic crystal.", "Coordinates of k are in the reciprocal axes of the conventional cell."], "values": {"band_gap_eV": 1.41, "gap_type": "indirect", "valence_top_at": "Γ", "conduction_bottom_at": "zone-boundary point k = (0, 0.5, 1)", "least_direct_gap_eV": 1.61, "least_direct_gap_at": "zone-boundary point k = (0, 0.5, 1)", "band_gap_with_spin_orbit_eV": 1.21, "least_direct_gap_with_spin_orbit_eV": 1.45}, "structure": {"cell": {"a": 4.697, "c": 23.72}, "sites": [["Ba", "3a", 0, 0, 0], ["Ac", "3a", 0, 0, 0.4843], ["As", "3a", 0, 0, 0.7502], ["Te", "3a", 0, 0, 0.2393]], "relaxed_in": "r²SCAN+rVV10", "starting_structure": "a calculated one from the Alexandria database"}, "ground_state": {"method": "r²SCAN+rVV10", "program": "dft", "energy_above_hull_meV_per_atom": 78, "band_gap_eV": 1.13, "band_gap_with_spin_orbit_eV": 0.96, "magnetic_order": "none"}, "run_times": {"this_property": ["HSE06 single point with band energies (4 atoms, 108 k-points, bands at 2 k-points): 37 s on 16 vCPUs (Intel Xeon).", "HSE06 single point (4 atoms, 36 k-points): 8 s on 16 vCPUs (Intel Xeon).", "HSE06+SOC single point (4 atoms, 36 k-points): 2.1 min on 16 vCPUs (Intel Xeon).", "Together these used 46 vCPU-minutes."]}}